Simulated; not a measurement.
{"formula": "Tb2S3", "space_group": "Pnma", "property": "electronic permittivity and Born charges", "method": {"name": "HSE06 perturbation theory, with the ions held, on the structure from r²SCAN", "program": "our DFT code", "known_error": "In our tests of HSE06 on 19 crystals without moments, the electronic permittivity was typically 2% from the measured one, and at worst 35% too low, but no tested crystal had 4f in the core."}, "notes": ["The indices and the reflectance, at normal incidence, hold well below the gap and above the vibrations, and the polarisability is by Clausius and Mossotti's relation. A single permittivity is a mean over directions, and the single index and the reflectance follow from the mean electronic permittivity. The principal indices are listed lowest first, and the birefringence is their spread.", "Tensors have x along a and y in the plane of a and b, and a Born tensor is that of the atom at its site's listed position, with a row for each direction of the field. An element's sites are numbered in the structure's order.", "The structure's stability wasn't tested in HSE06.", "The remaining notes are on the crystal's structure and ground state.", "Tb is calculated as trivalent, with its 4f electrons held in the core, so their moment and levels are left out. Its PAW file is pslibrary's, regenerated with an added f projector that was set by agreement with VASP."], "caution": "Some of these results are doubtful; see the notes after them.", "values": {"electronic_permittivity": 6.85, "refractive_index": 2.62, "principal_refractive_indices": [2.606, 2.607, 2.64], "birefringence": 0.035, "reflectance_below_the_gap": 0.2, "electronic_polarisability_Å3_per_formula_unit": 17.2, "electronic_permittivity_tensor": [[6.79, 0, 0], [0, 6.79, 0], [0, 0, 6.97]], "born_charges_e": [{"site": "Tb1", "mean": 4.03, "tensor": [[3.7, 0, -0.03], [0, 4.48, 0], [-0.18, 0, 3.9]]}, {"site": "Tb2", "mean": 3.82, "tensor": [[3.8, 0, 0.1], [0, 3.72, 0], [-0.23, 0, 3.93]]}, {"site": "S1", "mean": -2.64, "tensor": [[-2.82, 0, 0.04], [0, -2.18, 0], [-0.26, 0, -2.9]]}, {"site": "S2", "mean": -2.61, "tensor": [[-2.57, 0, 0.31], [0, -3.06, 0], [0.32, 0, -2.19]]}, {"site": "S3", "mean": -2.6, "tensor": [[-2.1, 0, -0.26], [0, -2.96, 0], [-0.32, 0, -2.75]]}]}, "structure": {"cell": {"a": 7.329, "b": 3.901, "c": 15.232}, "sites": [["Tb", "4c", 0.1406, 0.25, 0.2046], ["Tb", "4c", 0.2659, 0.25, 0.9572], ["S", "4c", 0.0102, 0.25, 0.3924], ["S", "4c", 0.1508, 0.25, 0.7815], ["S", "4c", 0.3763, 0.25, 0.5677]], "relaxed_in": "r²SCAN", "starting_structure": "a calculated one from the Materials Project"}, "ground_state": {"method": "r²SCAN", "program": "our DFT code", "energy_above_hull_meV_per_atom": 5, "magnetic_order_without_4f_moments": "none"}, "notes_on_the_results": {"notes": ["The field's k-mesh was a little too coarse. So HSE06's response is corrected by two thirds of the change that r²SCAN shows from that mesh to a converged one, since HSE06's electronic permittivity changed by about that share in our tests. Uncorrected, the mean electronic permittivity is 6.67.", "Where the gap without exact exchange is narrow or closed, as it is here, HSE06's electronic permittivity can be far off.", "The remaining notes are on the crystal's structure and ground state.", "The crystal lies 5 meV per atom above another structure of this formula, one from the Materials Project in space group Pnma too but with its atoms arranged differently.", "At its size, the gap in r²SCAN is typically 20 to 40% too narrow, by our tests, and can be under half the real one."]}, "run_times": {"this_property": ["Our DFT code, HSE06 single point (20 atoms, 16 k-points): 58 s on 16 vCPUs (AMD EPYC).", "Our DFT code, HSE06 DFPT permittivity and Born charges with their ground state (20 atoms, 16 k-points): 14 min on 32 vCPUs (Intel Xeon).", "Our DFT code, r²SCAN DFPT permittivity and Born charges with their ground state, 2 runs (20 atoms): 92 s (16 k-points) and 3.8 min (48 k-points, 384-point k-mesh for the field's response in a reduced basis) on 16 vCPUs.", "Together these used 9.3 vCPU-hours."]}}